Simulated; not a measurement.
{"formula": "Ca3BiTe4", "space_group": "I4/mmm", "property": "optical response and colour of a metal", "method": {"name": "r²SCAN+rVV10", "program": "dft", "known_error": "In our tests on 21 metals, its reflectance near 633 nm missed the measured one by 4 percentage points in the median, but by 19 to 28 in copper, TiN and AuAl₂, and in an earlier test by 38 in VN."}, "notes": ["The spectrum is that of independent particles, without local fields or spin–orbit coupling. The free electrons' damping isn't calculated, but taken as 0.1 eV. The transitions between bands are smeared by 0.1 eV, and their lifetimes, which would smooth peaks and dips, are left out.", "A reflectance is a flat surface's at normal incidence, and the colour is that of its mirror reflection in daylight. They and ε are means over polarisations. The film is free-standing and has that mean ε, and the sunlight is AM1.5G. The sphere is far smaller than the wavelength, and a value for a range is a mean over photon energy. The dip is the lowest clear local minimum from 390 to 750 nm, and its place is only rough.", "The lowest plasmon is taken as the first energy at which ε₁ rises through zero with an ε₂ under 2, or under 5 if that zero is sharp. The strongest peak of energy loss can lie far higher."], "structure": {"cell": {"a": 6.434, "c": 12.635}, "sites": [["Ca", "2a", 0, 0, 0], ["Ca", "4d", 0, 0.5, 0.25], ["Bi", "2b", 0, 0, 0.5], ["Te", "4c", 0, 0.5, 0], ["Te", "4e", 0, 0, 0.251]], "relaxed_in": "r²SCAN+rVV10", "starting_structure": "a calculated one from the Alexandria database"}, "values": {"unscreened_plasma_energy_of_free_electrons_eV": 4.27, "least_unscreened_plasma_energy_over_polarisations_eV": 0.21, "polarisation_of_plasmon_and_onset": "across c", "lowest_plasmon_eV": 1.99, "interband_onset_eV": null, "width_of_clear_window_above_plasmon_eV": 0.62, "reflectance_percent": {"450 nm": 25, "550 nm": 13, "633 nm": 34, "650 nm": 48}, "permittivity_at_633_nm": {"ε1": 3.6, "ε2": 0.3}, "dip_in_reflectance": {"wavelength_nm": 590, "reflectance_percent": 11}, "interband_ε2": {"0.5 eV": 0.25, "0.75 eV": 0.2, "1 eV": 0.14, "1.25 eV": 0.12, "1.5 eV": 0.09, "2 eV": 0.07, "3 eV": 3.8, "5 eV": 8.2}, "colour_CIELAB": {"L*": 46, "a*": 19, "b*": -17, "C*": 25}, "sunlight_absorbed_by_an_opaque_piece_percent": 50, "daylight_through_a_10_nm_film_percent": 90, "width_of_hyperbolic_range_eV": 1.63, "absorption_of_a_small_sphere_in_water_um2_per_um3": {"400 to 700 nm": 5.0, "700 to 1350 nm": 27}, "mean_interband_ε2_from_800_to_2500_nm": 0.15}, "ground_state": {"method": "r²SCAN+rVV10", "program": "dft", "energy_above_hull_meV_per_atom": 84, "magnetic_order": "none"}, "notes_on_the_results": {"notes": ["The free electrons' plasma energy is 4.27 eV (5.2 across c and 0.2 along c). The plasmon is given for light polarised across c, where the crystal conducts best. With the transitions between bands, the lowest plasmon lies at 1.99 eV, where that polarisation's ε₁ rises through zero and ε₂, with the free electrons' part, is 0.41. By axis, the lowest plasmons are: 1.99 eV across c and none under 8 eV along c.", "Up to 8 eV, the mean ε₂ of the transitions between bands has a local peak of 15 at 3.5 eV. For light polarised across c, the ε₂ of the transitions between bands is already over 1 at 0.3 eV, the lowest energy that is looked at, so no onset is given. But it falls under 1 higher up. Counting only energies below 5 eV, it stays there longest from 0.37 eV, and that stretch ends at 2.61 eV. It stays under 1 from the plasmon up to 2.61 eV, which is a clear window of 0.62 eV.", "At 633 nm, by axis, ε is −0.26 + 0.43i across c and 11 + 0.06i along c. Depending on the polarisation, it reflects 37% across c and 29% along c, a contrast of 7 points by the unrounded values.", "Between 0.5 and 5 eV, a small sphere of it in water absorbs with its most prominent peak at 1.66 eV, where its cross-section for each volume is 186 μm² per μm³ and ε is −3.5 + 0.63i for the polarisation that absorbs most. The sphere's plasmon needs ε₁ near −3.5 and a small ε₂.", "From 0.3 eV, the lowest energy that is looked at, to 1.93 eV the crystal is hyperbolic: ε₁ is negative for one polarisation and positive for another, and in both larger in size than ε₂. The loss matters least at 1.16 eV, where ε is −14 + 1.8i across c and 9.6 + 0.13i along c. Its upper end is set by the negative ε₁, and just beyond it ε is −0.42 + 0.44i across c."]}, "run_times": {"this_property": ["r²SCAN+rVV10 single point with independent-particle optics (8 atoms, 245 k-points, 141 bands, k·p interpolation between the k-points): 82 s on 4 vCPUs (Intel Xeon)."]}}